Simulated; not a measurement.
{"formula": "Zr5Ge3", "space_group": "I4/mcm", "property": "relaxed structure and formation energy", "method": {"name": "r²SCAN", "program": "dft", "known_error": "On alloys and other crystals with few anions or none in our tests, it missed measured formation enthalpies by 0.05 eV per atom and volumes by 1.5% on average. Its competing phases and elements may have used any of our builds. Put on one zero, their energies agreed within 0.13 meV per atom in nine of ten, but about one magnetic run in fifty ended in another state."}, "notes": ["A learned potential took the relaxation's first steps, and DFT finished it. No distortion of lower symmetry was looked for, except any that an order of spins or orbitals brings, so the crystal may be unstable against one.", "The hull is built from a list of measured and predicted phases of these elements, in the same method. Most of those were relaxed by a learned potential and then loosely by DFT, which in a few left the potential's cell as it was.", "In our tests the cohesive energies of 22 transition metals missed by 0.4 eV per atom on average, and a compound carries its elements' errors in proportion.", "The states at the Fermi level are averaged over about 0.1 eV.", "A label such as Zr1 counts that element's sites, in the structure's order.", "The formation energy is relative to ω-Zr (lower in r²SCAN than its usual form) and diamond Ge."], "values": {"formation_energy_eV_per_atom": -0.812, "energy_above_hull_meV_per_atom": 62, "cohesive_energy_eV_per_atom": 5.82, "band_gap_eV": 0.0, "states_at_fermi_level_per_eV_per_atom": 0.89, "unenhanced_sommerfeld_coefficient_mJ_per_K2_per_mol_of_atoms": 2.09, "density_g_per_cm3": 7.07, "volume_Å3_per_atom": 19.78, "magnetic_order": "none", "dimensions_of_bonding": 3, "is_polar": false, "nearest_neighbours_Å": {"Ge–Ge": 2.72, "Zr–Ge": 2.76}, "neighbours": {"Zr1": "6 Ge (4 at 2.76 and 2 at 3.14 Å) and 8 Zr at 3.26 Å", "Zr2": "5 Ge (1 at 2.78, 2 at 2.83 and 2 at 2.94 Å) and 11 Zr at 3.07 to 3.77 Å", "Ge1": "10 Zr (8 at 2.94 and 2 at 3.14 Å)", "Ge2": "1 Ge at 2.72 Å and 8 Zr (2 at 2.76, 2 at 2.78 and 4 at 2.83 Å)"}, "lowest_mixture_of_other_formulas": [{"formula": "Zr3Ge2", "space_group": "P4/mbm", "share_of_atoms": 0.625, "formation_energy_eV_per_atom": -0.894, "structure_is_by_analogy": true}, {"formula": "Zr2Ge", "space_group": "I4/mcm", "share_of_atoms": 0.375, "formation_energy_eV_per_atom": -0.806, "structure_is_by_analogy": true}], "energy_above_that_mixture_meV_per_atom": 49}, "measured": ["Measured on Zr5Ge3 (P63/mcm): band gap 0 eV (metallic, no gap).", "Measured on Zr5Ge3 (Mn5Si3 type, P63/mcm): density 7.29 g/cm³ (x-ray density)."], "structure": {"cell": {"a": 7.1, "c": 12.553}, "sites": [["Zr", "4c", 0, 0, 0], ["Zr", "16l", 0.1616, 0.6616, 0.1502], ["Ge", "4a", 0, 0, 0.25], ["Ge", "8h", 0.3645, 0.8645, 0]], "relaxed_in": "r²SCAN", "before_relaxation": {"source": "a calculated one from the Alexandria database", "space_group": "I4/mcm", "cell": {"a": 7.131, "c": 12.549}, "sites": [["Zr", "4c", 0, 0, 0], ["Zr", "16l", 0.161, 0.661, 0.151], ["Ge", "4a", 0, 0, 0.25], ["Ge", "8h", 0.3641, 0.8641, 0]]}}, "notes_on_the_results": {"notes": ["The crystal lies 62 meV per atom above another structure of this formula, one from the Materials Project in space group P6_3/mcm. That structure has a formation energy of −0.874 eV per atom and 19.9 Å³ per atom, and is listed with 16 atoms in its primitive cell. On its own mesh of k-points, that structure's gap is zero in r²SCAN. The Materials Project or the COD lists a sample in that space group.", "No lower state came from starting with parallel or opposed spins. The first, coarse run had moments, which died in the relaxation."]}, "run_times": {"relaxation_and_ground_state": ["The learned potential PET-MAD, first guess at the structure, which DFT may not use (16 atoms): 8 s on 4 vCPUs (AMD EPYC).", "r²SCAN single point, 10 runs (16 atoms): from 10 s (128 k-points, light settings) to 56 s (5×5×5 k-mesh, spin-polarised, light settings) on 4 vCPUs (AMD EPYC), summing to 5.0 min.", "r²SCAN single point, 9 runs (spin-polarised, light settings): from 14 s (16 atoms, 5×5×5 k-mesh) to 46 s (32 atoms, 64 k-points) on 16 vCPUs (AMD EPYC), summing to 3.2 min.", "r²SCAN relaxation, 2 runs (16 atoms, 147 k-points, spin-polarised, 5 steps): 34 to 38 s each on 16 vCPUs (AMD EPYC).", "r²SCAN single point with band energies (16 atoms, 144 k-points, bands at 90 k-points): 17 s on 16 vCPUs (AMD EPYC).", "Together these used 96 vCPU-minutes."]}}